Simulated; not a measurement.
{"formula": "Bi6MnSe10", "space_group": "R-3m", "property": "surface energy and band edges", "of": {"face": "(0 0 0 1)", "termination": "Se, with Bi at 1.57 Å, Se at 3.52 Å, Bi at 5.47 Å, Se at 7.04 Å, Se at 9.86 Å, Bi at 11.42 Å and Se at 13.43 Å beneath it as cut"}, "method": {"name": "r²SCAN+rVV10 on a slab, with HSE06 for the band edges that are marked so", "program": "dft", "known_error": "Magnets with a gap are untested, and on ten faces of other crystals ionisation energies were on average 0.8 eV too low in r²SCAN and 0.4 eV off in HSE06, and up to 1.7 and 1.1 too low."}, "notes": ["The slab was started in the crystal's magnetic order, and no other was tried at the face.", "Layers, chains or molecules can stay where the learned potential left them, with forces under the limit, so the outer atoms' moves are unsure.", "The moments are sizes, for each element's outermost atoms, however deep those lie. Each is within a sphere whose radius is about 0.4 of its atom's shortest bond, so a change in that bond at the face changes the value by that alone.", "The cut breaks no bond between nearest neighbours.", "The slab's atoms weren't shaken in DFT, so any distortion that orders the orbitals at the face may have been missed. In our tests with a U on six faces whose ions have a choice of orbitals, shaking lowered two surface energies, by 12 and 23%.", "The slab is bare and stoichiometric. A learned potential (PET-OMat) chose its cut and starting positions, from which r²SCAN+rVV10 relaxed it, with its middle held. A reconstruction may have been missed.", "The remaining notes are on the crystal's structure and ground state.", "Without spin–orbit coupling, the gap in r²SCAN+rVV10 of a compound of Pb, Bi or Po can be far wider than the real one, as it is in PbTe and Bi₂Te₃.", "r²SCAN+rVV10 can choose the wrong magnetic order, or give one to a crystal that really has none."], "caution": "The crystal's structure or ground state is in some doubt; see the notes after the results.", "values": {"surface_energy_J_per_m2": 0.15, "cleavage_energy_meV_per_A2": 19.2, "ionisation_energy_eV": 5.63, "electron_affinity_eV": 4.94, "ionisation_energy_hse06_eV": 5.76, "electron_affinity_hse06_eV": 4.88, "gap_at_face_eV": 0.69, "tensile_surface_stress_averaged_over_directions_N_per_m": 0.2, "outer_atoms_move_out_from_slab_middle_A": {"Se": 0.0}, "moment_within_spheres_of_topmost_atoms_μB": {"Mn": 4.46}, "their_moment_within_spheres_in_the_crystal_μB": {"Mn": 4.46}}, "structure": {"cell": {"a": 4.109, "c": 97.428}, "sites": [["Bi", "6c", 0, 0, 0.2372], ["Bi", "6c", 0, 0, 0.2983], ["Bi", "6c", 0, 0, 0.4694], ["Mn", "3a", 0, 0, 0], ["Se", "6c", 0, 0, 0.051], ["Se", "6c", 0, 0, 0.1161], ["Se", "6c", 0, 0, 0.1811], ["Se", "6c", 0, 0, 0.3478], ["Se", "6c", 0, 0, 0.4133]], "relaxed_in": "r²SCAN+rVV10", "starting_structure": "a guess, made by putting other elements into another crystal's structure, and relaxing or resizing it with learned potentials", "slab": {"atoms": 34, "thickness_A": 65.0, "surface_cell": {"a": 4.11, "b": 4.11, "gamma": 120.0}}}, "ground_state": {"method": "r²SCAN+rVV10", "program": "dft", "energy_above_hull_meV_per_atom": 8, "magnetic_order": "ferromagnetic", "kind_of_order_is_decided_in_this_method": false}, "notes_on_the_results": {"notes": ["Spin–orbit coupling is left out, which can narrow the gap, and move a band edge by up to about 1 eV if that has Bi character.", "The remaining notes are on the crystal's structure and ground state.", "The magnetic order is undecided, since the lowest states are too close to rank with confidence.", "A further run with spin–orbit coupling ended with markedly other moments than the ground state's, which may or may not be the coupling's doing."]}, "run_times": {"this_property": ["The learned potential PET-OMat, first guess at the structure, which DFT may not use (17 atoms): 11 s on 4 vCPUs (AMD EPYC).", "The learned potential PET-OMat, screening and relaxations of candidate slabs, 2 runs: 3.5 min (at most 128 atoms, 4 faces) and 4.8 min (at most 96 atoms, 12 faces) on 16 vCPUs (AMD EPYC).", "r²SCAN+rVV10 relaxation in a fixed cell, 2 runs (36 k-points, spin-polarised, cell with vacuum): 14 s (17 atoms, 4 steps) and 57 s (34 atoms, 2 steps) on 16 vCPUs (Intel Xeon).", "r²SCAN+rVV10 single point, 3 runs (spin-polarised): from 6 s (17 atoms, 49 k-points, cell with vacuum) to 47 s (34 atoms, 49 k-points, cell with vacuum) on 16 vCPUs, summing to 78 s.", "r²SCAN+rVV10 single point (17 atoms, 16 k-points, spin-polarised, cell with vacuum): 29 s on 4 vCPUs (Intel Xeon).", "r²SCAN+rVV10 single point with band energies, 2 runs (49 k-points, spin-polarised): 13 s (17 atoms, bands at 1 k-point) and 40 s (34 atoms, bands at 16 k-points, cell with vacuum) on 16 vCPUs.", "r²SCAN+rVV10 single point with band energies (17 atoms, 25 k-points, bands at 1 k-point, spin-polarised): 31 s on 4 vCPUs (Intel Xeon).", "HSE06 single point with band energies (17 atoms, 25 k-points, bands at 3 k-points, spin-polarised): 59 s on 16 vCPUs (AMD EPYC).", "HSE06 single point with band energies (17 atoms, 25 k-points, bands at 3 k-points, spin-polarised): 1.9 min on 32 vCPUs (Intel Xeon).", "PBEsol+U single point, 2 runs (17 atoms, 16 k-points, spin-polarised): 16 s each on 4 vCPUs (AMD EPYC).", "PBEsol+U search for the lowest filling of the orbitals (17 atoms, 16 k-points, spin-polarised, light settings): 43 s on 4 vCPUs (AMD EPYC).", "HSE06 single point (17 atoms, 16 k-points, spin-polarised, cell with vacuum): 3.4 min on 16 vCPUs (Intel Xeon).", "Together these used 5.5 vCPU-hours."]}}